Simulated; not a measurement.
{"material": "amorphous SiO₂/largely crystalline HfO₂ with an oxide layer of 75% Pb and 25% Cs", "family": "dipole layers between amorphous silica and largely crystalline hafnia", "design": {"dopant": "Cs", "codopant": "Pb", "share": 75}, "added_cations_1e14_per_cm2": {"Cs": 1.81, "Pb": 5.44}, "method": "Learned potentials made this structure. NEP89 quenched the two films, and PET-MAD relaxed them, and then, with every mass set to 25 u, melted the middle of the stack at 5000 K, held it at 3200 K for 4.5 ps, cooled it to 1400 K in 9 ps and then to 100 K, and relaxed it. r²SCAN at 500 eV (PAW, Γ point, dipole correction) then relaxed it for up to 12 steps, towards 0.12 eV/Å. Atoms tagged 0 stayed where the potentials put them, and those tagged 2 moved as one body. The undoped stacks' and crystalline oxides' values were calculated beforehand in the DFT code, with the same PAW files. A threshold shift is the vacuum step of a blank, which is the same stack with a layer of HfO₂, less this stack's.", "check_against_measurements": "This method missed its check: for six elements, differences between mean shifts were 0.32 V off, where 0.25 was allowed and predicting no change gives 0.44. That supports a large change's direction, and not its size. The other quantities are unchecked. No measured shift was compared for Cs. No measured shift was compared for Pb.", "limits": "There is no silicon channel, gate metal or fixed charge, and the layer was put at the interface by hand. The potentials have no explicit long-range electrostatics. PET-MAD's energies favour large dipoles more than r²SCAN's do, so it probably exaggerates differences between layers. The slab's free faces can set its gap. The melt's height is fixed by an assumed volume for each oxide, which the added thickness mostly repeats.", "note": "This is one small glass. Its step scatters from glass to glass by 0.6 to 1.2 V, depending on the layer, so only the mean of many is a prediction. A state's shares are as the DFT code divides it among the atoms, and another division would give other shares.", "zero_of_the_shifts": "The blank only adds HfO₂ to HfO₂, which should shift nothing, yet its vacuum step lies 0.26 ± 0.05 V from that of the stack with no layer, for an unknown cause. So the zero of these shifts is unsure by about that much, and those from the blank were mostly more negative than the measured ones.", "threshold_shift_of_all_cells_V": {"mean": -1.32, "standard_error": 0.08, "cells": 127, "mean_from_the_stack_with_no_layer": -1.052}, "r2SCAN": {"vacuum_step_hafnia_less_silica_eV": 0.604, "slab_gap_eV": 1.884, "highest_filled_state_shares": {"O": 0.72, "Si": 0.01, "Hf": 0.02, "Cs": 0.0, "Pb": 0.25}, "lowest_empty_state_shares": {"O": 0.26, "Si": 0.01, "Hf": 0.0, "Cs": 0.03, "Pb": 0.69}, "threshold_shift_V": -1.352, "largest_force_left_eV_per_angstrom": 0.437, "dopants": {"Cs": {"effective_coordination_number": 6.24, "oxygen_bond_angstrom": 3.152, "share_of_its_oxygens_on_Si": 0.93, "share_of_its_oxygens_on_Hf": 0.13}, "Pb": {"effective_coordination_number": 2.9, "oxygen_bond_angstrom": 2.241, "share_of_its_oxygens_on_Si": 0.33, "share_of_its_oxygens_on_Hf": 0.8}}, "Si_O_Si_bridges": 45, "oxygens_on_one_Si": 6, "O_O_bonds": 0}, "structure_from_the_learned_potentials": {"cell_angstrom": [10.5, 10.5, 30.0], "elements": "O Si Si O Si Si O O O O O O O O Si Si O Si O O Si O Si O O O O O O O O O Si Si Si Si O Si O O O O O O O O O Si Si Si O O Si O Si Si Si O O Si O Si O O O O O O O O Si O O O O Hf O Hf Hf O O Hf O O Hf O O O O O O O O O Hf O O O O Hf Hf O Hf Hf Hf O O Hf O Hf O O Hf Hf Hf O Hf O Hf Hf O Hf O O O O O O O O O O O O Hf O O Hf O O Hf Hf O O Cs O O O Pb Pb Pb Pb Cs O O Pb Pb O O", "tags": "001111010100100111101010100001111000001110011111100001000101111000001001212112212111211222221112121212211222212222211212111111122121111222211212111111111111111", "positions_angstrom": [[3.792, 8.636, 7.765], [7.759, 6.128, 6.032], [9.594, 1.056, 9.456], [5.71, 8.692, 12.748], [0.135, 8.615, 9.035], [2.06, 9.331, 11.143], [2.529, 9.743, 5.836], [4.18, 5.035, 9.939], [0.84, 8.974, 7.639], [9.619, 7.365, 9.087], [9.82, 1.981, 8.167], [0.315, 0.647, 6.147], [1.208, 8.321, 10.199], [5.934, 2.507, 5.741], [5.158, 8.145, 8.506], [9.587, 8.851, 15.971], [8.319, 3.207, 11.81], [3.176, 1.089, 9.199], [10.146, 9.206, 14.385], [5.305, 6.587, 8.124], [0.138, 10.466, 13.478], [7.894, 6.068, 7.643], [4.947, 5.087, 11.359], [7.062, 10.428, 5.696], [6.813, 3.253, 9.496], [6.581, 5.103, 5.584], [7.075, 1.338, 7.893], [5.059, 8.904, 5.458], [7.426, 7.683, 5.623], [5.086, 8.251, 10.123], [3.147, 8.525, 11.991], [5.568, 1.514, 10.759], [7.62, 4.095, 10.602], [0.003, 4.905, 6.17], [1.467, 10.311, 6.92], [2.9, 5.617, 5.965], [6.392, 8.9, 7.763], [5.436, 4.038, 6.049], [0.352, 8.186, 16.835], [4.52, 6.425, 12.099], [8.172, 1.079, 10.338], [0.161, 3.307, 6.017], [8.515, 2.015, 5.844], [6.581, 5.137, 11.277], [0.948, 9.937, 12.17], [10.397, 1.783, 10.714], [3.106, 2.322, 10.281], [9.012, 1.751, 11.621], [6.09, 1.799, 9.169], [7.073, 1.446, 6.275], [10.377, 5.223, 7.769], [4.625, 1.343, 8.473], [3.629, 8.592, 6.129], [8.789, 4.996, 9.926], [6.535, 8.962, 6.124], [9.963, 1.967, 6.547], [4.356, 5.309, 8.388], [4.528, 3.69, 12.074], [9.2, 5.596, 5.449], [4.247, 2.17, 11.476], [2.891, 10.324, 10.178], [4.71, 8.052, 11.75], [9.826, 9.983, 9.332], [1.372, 5.433, 5.497], [4.016, 4.548, 5.378], [2.956, 5.472, 7.59], [5.168, 4.098, 7.664], [2.117, 0.875, 7.994], [1.095, 0.922, 14.339], [3.246, 7.139, 5.557], [9.157, 5.873, 8.622], [8.521, 7.575, 15.892], [4.316, 7.575, 24.622], [2.57, 1.636, 19.043], [0.818, 10.389, 24.578], [6.022, 0.094, 20.477], [4.271, 9.291, 20.902], [0.818, 3.77, 23.088], [4.318, 9.021, 23.1], [9.516, 4.089, 18.982], [6.07, 5.184, 22.606], [2.576, 5.533, 20.484], [7.849, 4.054, 20.942], [6.071, 3.94, 19.097], [4.317, 3.769, 23.09], [5.93, 1.391, 18.811], [6.095, 9.108, 19.052], [6.07, 10.434, 22.616], [0.817, 5.135, 24.562], [7.815, 10.389, 24.577], [7.82, 5.136, 24.563], [2.568, 5.183, 22.607], [7.791, 1.297, 20.572], [9.515, 9.259, 19.109], [2.566, 0.204, 20.502], [7.815, 2.331, 24.618], [7.866, 6.614, 20.836], [7.815, 7.576, 24.621], [6.631, 6.522, 18.66], [6.067, 6.431, 24.192], [7.854, 8.034, 19.408], [4.316, 2.329, 24.621], [0.818, 9.023, 23.103], [0.83, 2.777, 19.206], [7.837, 2.797, 19.164], [2.568, 2.654, 22.805], [9.568, 7.908, 22.811], [7.817, 9.022, 23.101], [9.566, 10.435, 22.621], [6.142, 5.391, 20.457], [6.067, 7.908, 22.81], [2.567, 10.436, 22.618], [9.567, 6.43, 24.193], [9.566, 1.188, 24.202], [2.567, 6.431, 24.192], [9.646, 1.567, 18.787], [9.585, 5.413, 20.506], [0.817, 2.331, 24.617], [9.562, 0.227, 20.482], [6.067, 1.184, 24.199], [0.858, 9.287, 20.917], [0.804, 8.105, 19.204], [2.652, 4.172, 19.007], [2.532, 9.366, 18.913], [0.839, 4.075, 20.894], [4.358, 1.31, 20.787], [0.77, 1.312, 20.736], [9.566, 2.656, 22.807], [4.321, 10.387, 24.574], [4.296, 2.927, 17.134], [4.318, 5.135, 24.563], [2.421, 6.839, 18.832], [9.558, 6.771, 18.832], [4.563, 7.694, 17.107], [4.164, 8.089, 19.015], [9.568, 5.183, 22.605], [6.066, 2.656, 22.806], [7.816, 3.77, 23.088], [2.568, 7.909, 22.81], [4.301, 4.085, 20.966], [4.316, 2.75, 19.312], [2.567, 1.186, 24.2], [8.894, 10.175, 16.504], [0.817, 7.575, 24.622], [8.283, 7.752, 12.338], [7.785, 9.312, 21.008], [7.633, 2.72, 17.112], [1.008, 3.106, 17.171], [2.327, 2.612, 13.886], [9.916, 6.005, 16.786], [6.147, 6.391, 16.539], [2.713, 4.428, 16.81], [3.354, 9.166, 14.948], [9.314, 0.854, 12.935], [0.781, 6.623, 20.689], [5.906, 1.469, 16.588], [9.594, 1.812, 16.326], [4.424, 6.57, 20.38], [3.666, 1.376, 12.754]]}, "structure_after_r2SCAN": {"cell_angstrom": [10.5, 10.5, 30.0], "elements": "O Si Si O Si Si O O O O O O O O Si Si O Si O O Si O Si O O O O O O O O O Si Si Si Si O Si O O O O O O O O O Si Si Si O O Si O Si Si Si O O Si O Si O O O O O O O O Si O O O O Hf O Hf Hf O O Hf O O Hf O O O O O O O O O Hf O O O O Hf Hf O Hf Hf Hf O O Hf O Hf O O Hf Hf Hf O Hf O Hf Hf O Hf O O O O O O O O O O O O Hf O O Hf O O Hf Hf O O Cs O O O Pb Pb Pb Pb Cs O O Pb Pb O O", "tags": "001111010100100111101010100001111000001110011111100001000101111000001001212112212111211222221112121212211222212222211212111111122121111222211212111111111111111", "positions_angstrom": [[3.792, 8.636, 7.765], [7.759, 6.128, 6.032], [9.63, 1.099, 9.485], [5.733, 8.705, 12.706], [0.149, 8.637, 9.053], [2.085, 9.401, 11.157], [2.529, 9.743, 5.836], [4.128, 5.041, 9.928], [0.84, 8.974, 7.639], [9.632, 7.385, 9.053], [9.82, 1.981, 8.167], [0.315, 0.647, 6.147], [1.185, 8.378, 10.252], [5.934, 2.507, 5.741], [5.158, 8.145, 8.506], [10.087, 9.946, 16.081], [8.276, 3.317, 11.795], [3.185, 1.092, 9.205], [10.345, 9.67, 14.414], [5.305, 6.587, 8.124], [0.328, 10.86, 13.435], [7.894, 6.068, 7.643], [4.915, 5.122, 11.337], [7.062, 10.428, 5.696], [6.841, 3.29, 9.446], [6.581, 5.103, 5.584], [7.075, 1.338, 7.893], [5.059, 8.904, 5.458], [7.426, 7.683, 5.623], [5.09, 8.247, 10.115], [3.147, 8.541, 11.979], [5.619, 1.556, 10.729], [7.588, 4.166, 10.573], [0.003, 4.905, 6.17], [1.467, 10.311, 6.92], [2.9, 5.617, 5.965], [6.392, 8.9, 7.763], [5.436, 4.038, 6.049], [0.98, 9.353, 16.708], [4.472, 6.438, 12.098], [8.232, 1.117, 10.388], [0.161, 3.307, 6.017], [8.515, 2.015, 5.844], [6.535, 5.218, 11.184], [1.046, 10.166, 12.131], [10.424, 1.949, 10.658], [3.133, 2.292, 10.316], [9.064, 1.923, 11.602], [6.082, 1.846, 9.148], [7.073, 1.446, 6.275], [10.377, 5.223, 7.769], [4.625, 1.343, 8.473], [3.629, 8.592, 6.129], [8.795, 5.028, 9.925], [6.535, 8.962, 6.124], [9.963, 1.967, 6.547], [4.356, 5.309, 8.388], [4.554, 3.72, 12.062], [9.2, 5.596, 5.449], [4.296, 2.168, 11.5], [2.956, 10.288, 10.129], [4.704, 8.053, 11.751], [9.864, 10.023, 9.357], [1.372, 5.433, 5.497], [4.016, 4.548, 5.378], [2.956, 5.472, 7.59], [5.168, 4.098, 7.664], [2.117, 0.875, 7.994], [1.292, 1.419, 14.13], [3.246, 7.139, 5.557], [9.157, 5.873, 8.622], [8.879, 8.93, 16.564], [4.984, 8.789, 24.247], [3.223, 2.824, 18.642], [1.487, 11.603, 24.202], [6.707, 1.278, 20.106], [4.947, 10.496, 20.533], [1.486, 4.983, 22.712], [4.987, 10.235, 22.725], [10.146, 5.367, 18.511], [6.739, 6.398, 22.231], [3.25, 6.725, 20.117], [8.542, 5.24, 20.54], [6.722, 5.134, 18.72], [4.986, 4.982, 22.715], [6.641, 2.606, 18.432], [6.75, 10.325, 18.67], [6.738, 11.648, 22.241], [1.486, 6.349, 24.188], [8.484, 11.602, 24.202], [8.488, 6.35, 24.188], [3.237, 6.397, 22.232], [8.457, 2.504, 20.209], [10.186, 10.468, 18.729], [3.231, 1.397, 20.128], [8.484, 3.545, 24.243], [8.52, 7.808, 20.435], [8.484, 8.79, 24.246], [7.159, 7.703, 18.354], [6.735, 7.645, 23.818], [8.503, 9.212, 18.945], [4.984, 3.543, 24.246], [1.486, 10.237, 22.728], [1.517, 3.958, 18.833], [8.459, 3.978, 18.804], [3.237, 3.868, 22.43], [10.236, 9.122, 22.436], [8.486, 10.236, 22.726], [10.235, 11.649, 22.246], [6.795, 6.594, 20.097], [6.735, 9.122, 22.435], [3.236, 11.649, 22.243], [10.235, 7.644, 23.818], [10.234, 2.401, 23.827], [3.236, 7.644, 23.818], [10.298, 2.815, 18.41], [10.25, 6.623, 20.178], [1.486, 3.545, 24.242], [10.221, 1.413, 20.11], [6.736, 2.398, 23.824], [1.519, 10.509, 20.549], [1.49, 9.276, 18.865], [3.316, 5.366, 18.604], [3.22, 10.552, 18.558], [1.478, 5.254, 20.487], [5.026, 2.508, 20.384], [1.435, 2.518, 20.341], [10.235, 3.87, 22.432], [4.99, 11.601, 24.199], [4.926, 4.056, 16.748], [4.987, 6.348, 24.188], [3.11, 8.018, 18.461], [10.284, 7.938, 18.576], [5.234, 8.947, 16.765], [4.851, 9.28, 18.7], [10.237, 6.397, 22.23], [6.734, 3.869, 22.431], [8.485, 4.984, 22.713], [3.237, 9.123, 22.435], [4.952, 5.274, 20.579], [4.982, 3.943, 18.937], [3.236, 2.4, 23.825], [9.577, 11.44, 16.182], [1.486, 8.789, 24.246], [8.346, 8.497, 12.09], [8.456, 10.507, 20.599], [8.296, 3.942, 16.716], [1.661, 4.324, 16.746], [2.932, 2.796, 14.257], [10.331, 6.855, 16.695], [6.816, 7.688, 16.191], [3.418, 5.628, 16.412], [3.401, 9.53, 14.868], [9.415, 1.098, 12.919], [1.486, 7.811, 20.379], [6.584, 2.641, 16.21], [10.204, 3.042, 15.938], [5.07, 7.773, 20.077], [3.869, 1.392, 12.819]]}, "run_times": ["melt and quench of 2 cells with the learned potential PET-MAD, 64 runs (159 atoms): 3,173 to 6,071 s each on 4 vCPUs (AMD EPYC).", "r²SCAN relaxation, 127 runs (159 atoms): 117 to 1,198 s each on 16 vCPUs (AMD EPYC, Intel Xeon).", "HSE06 single point, 4 runs (159 atoms): 474 to 796 s each on 16 vCPUs (AMD EPYC, Intel Xeon)."]}